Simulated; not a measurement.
{"formula": "Ta4CN3", "space_group": "Pm-3m", "property": "shifts of the vibrations at Γ with pressure", "method": {"name": "harmonic modes at Γ, from force constants by perturbation theory in r²SCAN, in cells with 2% less and more volume, with the shape and atoms relaxed", "program": "The DFT code, with our own scripts for the modes and their slopes", "known_error": "In our only test on a metal, Sb, the slope was nearly twice the measured one, while in 14 insulators without moments, half of 62 measured slopes, all under 10 cm⁻¹ per GPa, were met within 0.4."}, "notes": ["A Grüneisen parameter is −d ln ν/d ln V, and a slope is that times the frequency over the bulk modulus, both at zero pressure and 0 K.", "A line whose frequency is imaginary or zero is given no shift.", "In our tests, two codes' Grüneisen parameters differed by up to 0.15 for lines above 170 cm⁻¹, and mostly by up to 0.4 for those from 90 to 150, and none under 90 was compared. For a line near 90 cm⁻¹ that pressure softens fast, they were −5.9 and −4.4.", "A negative frequency is an imaginary one.", "The k-points can move a metal's low modes far: in our tests a denser mesh raised one by half in one metal, and made a large imaginary one real in another.", "The values leave out spin–orbit coupling."], "caution": "Some of these results are doubtful; see the notes after them.", "values": {"highest_mode_slope_cm-1_per_GPa": null, "highest_mode_gruneisen_parameter": null, "least_gruneisen_parameter_of_modes_from_50_cm-1": null, "modes": [{"frequency_cm-1": -199, "symmetry": "T1u", "allowed_in": "infrared", "gruneisen_parameter": null, "slope_cm-1_per_GPa": null, "kinetic_energy_and_motion": "Ta 81%, N 18%"}, {"frequency_cm-1": 59, "symmetry": "T2u", "allowed_in": "neither Raman nor infrared", "gruneisen_parameter": null, "slope_cm-1_per_GPa": null, "kinetic_energy_and_motion": "Ta 95%"}, {"frequency_cm-1": 89, "symmetry": "T1u", "allowed_in": "infrared", "gruneisen_parameter": null, "slope_cm-1_per_GPa": null, "kinetic_energy_and_motion": "Ta 96%"}, {"frequency_cm-1": 409, "symmetry": "T1u", "allowed_in": "infrared", "gruneisen_parameter": null, "slope_cm-1_per_GPa": null, "kinetic_energy_and_motion": "N 86%; stretches Ta–N"}, {"frequency_cm-1": 420, "symmetry": "T1u", "allowed_in": "infrared", "gruneisen_parameter": null, "slope_cm-1_per_GPa": null, "kinetic_energy_and_motion": "N 85%; stretches Ta–N"}, {"frequency_cm-1": 458, "symmetry": "T2u", "allowed_in": "neither Raman nor infrared", "gruneisen_parameter": null, "slope_cm-1_per_GPa": null, "kinetic_energy_and_motion": "N 95%; stretches Ta–N"}, {"frequency_cm-1": 583, "symmetry": "T1u", "allowed_in": "infrared", "gruneisen_parameter": null, "slope_cm-1_per_GPa": null, "kinetic_energy_and_motion": "C 91%; stretches Ta–C"}], "bulk_modulus_GPa": 349}, "structure": {"cell": {"a": 4.412}, "sites": [["Ta", "1a", 0, 0, 0], ["Ta", "3c", 0, 0.5, 0.5], ["C", "1b", 0.5, 0.5, 0.5], ["N", "3d", 0.5, 0, 0]], "relaxed_in": "r²SCAN", "starting_structure": "an ordered model of a disordered alloy, made by putting other elements into a structure from the Materials Project or the Crystallography Open Database and relaxing it with the learned potential PET-OMat"}, "ground_state": {"method": "r²SCAN", "program": "dft", "energy_above_hull_meV_per_atom": 284, "magnetic_order": "none"}, "notes_on_the_results": {"notes": ["If it's really a metal, free electrons largely hide the infrared lines.", "An imaginary frequency means that in r²SCAN the crystal would distort along that vibration. Moving the atoms along the vibration at 199i cm⁻¹ would lower the space group to P4mm, R3m or Amm2, or further, depending on how its components are combined.", "No shift counts as a value, since the structure is unstable as calculated.", "Its harmonic spectrum, by frozen waves, has a mode of 192i cm⁻¹ at Γ, so the crystal may distort at 0 K, and all of this is for the undistorted structure."]}, "run_times": {"this_property": ["r²SCAN relaxation in a fixed cell, 2 runs (8 atoms, 11×11×11 k-mesh, 1 step): 6 s each on 4 vCPUs (AMD EPYC).", "r²SCAN relaxation in a fixed cell (8 atoms, 11×11×11 k-mesh, 1 step): 3 s on 16 vCPUs (AMD EPYC).", "r²SCAN DFPT Γ-point phonons with their ground state, 3 runs (8 atoms, 11×11×11 k-mesh): 2.2 to 3.2 min each on 16 vCPUs (AMD EPYC), summing to 7.8 min.", "Together these used 2.1 vCPU-hours."]}}